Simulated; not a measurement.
{"title": "H₂O breaking the Si–O back bond of (*O)₃SiF, on α-cristobalite SiO₂(101) with 4.9 NH₂ per nm²", "sort": "cleavage of a back bond", "process": "chemical etching, by neutral molecules or atoms in a vacuum, with no ions, light or solvent", "equation": "(*O)₃SiF + H₂O(g) → (*O)₂SiF(OH) + *OH", "notation": "A star marks an atom that is bound to the rest of the solid, a dot a dangling bond, and (g) one molecule or atom in the gas.", "surface": "α-cristobalite SiO₂(101) with 4.9 NH₂ per nm². On the reacting Si atom, F took the place of NH₂.", "molecules": ["H₂O, water"], "series": [{"series": "A molecule breaks one of a surface atom's bonds (the proton's relay: none; the surface: α-cristobalite SiO₂(101) with 4.9 NH₂ per nm²; the site: 1; the bond: to *O (a back bond); the atom's end groups: F; the atom's bonds to the solid: 3)", "what_changes": "the etchant", "here": "H₂O"}, {"series": "A molecule breaks one of a surface atom's bonds (the etchant: H₂O; the proton's relay: none; the surface: α-cristobalite SiO₂(101) with 4.9 NH₂ per nm²; the site: 1; the bond: to *O (a back bond); the atom's bonds to the solid: 3)", "what_changes": "the atom's end groups", "here": "F"}, {"series": "A molecule breaks one of a surface atom's bonds (the etchant: H₂O; the proton's relay: none; the atom's end groups: F; the atom's bonds to the solid: 3; the kind of bond: one to the solid)", "what_changes": "the surface and its site, and where an atom has unlike bonds the one that breaks", "here": "α-cristobalite SiO₂(101) with 4.9 NH₂ per nm²; site 1; (*O)₃SiF; bond to *O (a back bond)"}, {"series": "A molecule breaks one of a surface atom's bonds (the etchant: H₂O; the proton's relay: none; the surface: α-cristobalite SiO₂(101) with 4.9 NH₂ per nm²; the site: 1; the atom's end groups at first: F; the kind of bond: one to the solid; the earlier steps' gas: HF)", "what_changes": "the number of earlier steps on that atom", "here": "0, (*O)₃SiF, bond to *O (a back bond)"}], "method": {"slab": "The slab was cut from the bulk crystal, with two sheets of tetrahedra. Its lowest layers are held at the bulk's places, and their cut bonds are capped with H. Its top was annealed with the learned potential PET-MAD-S 1.6, and r²SCAN+rVV10 then chose among several forms. For this record DFT relaxed all but the 40 held atoms of the slab's 118 (Si₃₂N₇H₂₂O₅₆F), in a periodic cell of 12.86 by 12.86 Å at 99° (1.63 nm²) that is 25 Å high. The cell's sides and the held atoms' places were set beforehand, with our DFT code, another plane-wave PAW code.", "dft": "Plane-wave PAW DFT in VASP 6.6.1, with a cutoff of 500 eV, the Γ point alone, Gaussian smearing of 0.01 eV and a dipole correction. Each gas is one molecule in a box, at the same cutoff. The PAW datasets are VASP's F_GW_new, H_GW, N_GW_new, O_GW_new and Si, whose projectors are applied in real space on slabs. Structures were converged on r²SCAN+rVV10's own forces, to 0.03 eV/Å unless a doubt says otherwise, by our optimiser, in which a learned potential only chooses the next point. Each energy is then a single point from a fresh start, with its total moment held at a whole number. Where a closed shell on a slab had orbitals that polarise easily, or a narrow gap, a start with opposed moments was tried too, and a triplet if that won, if the gap was narrow or, in r²SCAN+rVV10, if one atom had filled and empty levels close together. A molecule with a small gap was tried at other total moments. Other methods began from r²SCAN+rVV10's moments, and on a slab kept an open shell's total. The lowest state is given, and that search can miss a lower one. The values in HSE06-D3(BJ), rev-vdW-DF2 and RPBE are such single points on r²SCAN+rVV10's structures, and not those methods' own minima or saddles. RPBE has no dispersion term, so can put a state that dispersion binds, as it does a large adsorbed molecule, far too high. The values on a finer k-mesh are single points on the same structures. Short launches in RPBE start each run, seed its spins, and print the charges of r²SCAN+rVV10's orbitals, which they then hold still. Their energies and forces, of which VASP can warn, aren't used. HSE06's exact exchange is on VASP's coarser grid (PRECFOCK = Fast), which by an estimate puts about 1% of such cases off by 0.02 to 0.05 eV, or over 10% of a small value.", "search": "Paths were searched with the potential PET-MAD (PET-MAD-S 1.6, learned from r²SCAN without spin), with D3(BJ) added. From 3 choices of reacting atoms it relaxed 178 poses with the bonds half made, tried to climb from 26 of them to saddles, and drove the bonds from 16 other starts, and found 42 paths, repeats included. 6 of the lowest paths were then tried in DFT. The record gives one that runs downhill from the gas if there is one, and otherwise the lowest, preferring those without side reactions. Each saddle has a negative curvature in DFT, and was followed down on both sides. A lower path, or another reaction altogether, may exist. Any barrier between the gas and the path's start wasn't searched for in DFT. Beside those counts, a second search from 35 new starts, with another learned potential, offered DFT two further paths. The lowest product was also sought by a second search, from new starts. Adsorbed forms were then sought again, by 268 relaxations on PET-MAD, this time also keeping those in which a proton passes to a base. DFT relaxed none of the new forms. That further search for adsorbed forms also began on N and O atoms within 5.8 Å of the reacting atom, as it did in only a few like steps.", "clusters": "A value “on a cluster” is the slab's in HSE06-D3(BJ), plus the named method's less HSE06-D3(BJ)'s on H7FO4Si2, which is cut from each structure around the reacting atoms, with H on its 5 cut bonds. A gas is its own cluster. Those runs are PySCF's, all-electron and scalar-relativistic (X2C), with density fitting and no counterpoise correction. The functionals are in x2c-TZVPPall with added diffuse functions, and the VV10 and rVV10 terms are evaluated on densities that were converged without them. CCSD(T) is on restricted Hartree–Fock orbitals in x2c-TZVPPall, with a frozen core, and without the empty natural orbitals that MP2 and HSE06 hardly fill. MP2 adds those orbitals and the step to x2c-QZVPPall with diffuse functions, without extrapolating. Whatever the cluster leaves out, such as most of a molecule's binding by dispersion, stays the hybrid's. As a test of the cut, the change from r²SCAN+rVV10 to HSE06-D3(BJ) in the barrier differs by 0.03 eV between cluster and slab, or 2% of that value. In six steps of deposition, ωB97M-V's values on a cluster lay a mean 0.07 eV (6%) from its values on the whole slab in our DFT code, mostly binding more, and 0.19 eV (25%) for one adsorption.", "zero_point_terms": "They are harmonic, from the vibrations of 9 atoms at and around the reacting bonds, with all the others held. DFT's are from central differences of 0.03 Å, which soften the turning of an X–H, so that a free H₂'s or HF's reads up to about 200i cm⁻¹. "}, "known_errors": ["Where 17 saddles from the same search were set against experiments, mostly for small molecules on silicon and metals, r²SCAN+rVV10's energy from the gas was off by 0.38 eV on average (70% of their mean size), and too low in 16. Against seven measured activation energies of eliminations from silanes, halodisilanes and germanes in the gas, r²SCAN+rVV10 with zero-point terms was off by 0.18 eV on average (8%), and missed our mark on the changes between like reactions (0.28 eV off, or about 100% of their mean size). On those molecules ωB97M-V (7%) and CCSD(T) (5%) met our marks. The highest step of one atom's removal didn't predict the measured activation energies of eight whole etches of Si and SiO₂, and missed our mark. Three of those, all by halogens or their atoms, had a stage for which no path to a stable product was found, and the other five were off by 0.8 eV on average (about 80%). These checks, and any counts of repeated searches, are from calculations in our DFT code, another code. The quickest 26 of 28 steps that were searched afresh in both codes had the same sort of outcome, though in one a search found only a part of the path. Their r²SCAN+rVV10 barriers and other energies differed by a mean 0.018 eV (under 2%), and by at most 0.05 eV but for two reaction energies (0.13 and 0.28 eV), whose searches probably found different products. The other 2 weren't compared.", "In a random 44 steps with a whole barrier, a harder search from another seed moved that by a mean 0.04 eV (3%), and lowered no highest saddle by over 0.05 eV, but in two it found only a barrier 0.3 or 0.5 eV (5 or 48%) higher. Of eight with a partial or stray path, it lowered one by 1.05 eV (75% of those barriers' mean). Of 11 with no barrier, it gave a saddle in one. ", "Energies are electronic ones, extrapolated to no smearing, with no zero-point, thermal or entropy terms and no spin–orbit coupling. They hold for this slab and coverage, and the slab's size wasn't varied for this case.", "A lower adsorbed form may still lie nearby. "], "doubts": ["Some of these results are doubtful; see the notes after them."], "reacting_bonds": {"mechanism_searched": "The reacting Si atom gains OH, and the O atom from which it parts gains H.", "site_and_mechanism": "directly", "bonds_to_form": ["Si81–O119", "O57–H120"], "bonds_to_break": ["O119–H120", "Si81–O57"]}, "outcome": "One saddle was found on the path.", "values": [{"quantity": "barrier", "definition": "The energy of the saddle less that of the adsorbed complex. The path itself starts 0.09 eV above the latter, and no barrier between those two was calculated.", "eV": {"r²SCAN+rVV10": 1.36, "CCSD(T) on a cluster": 1.65, "HSE06-D3(BJ)": 1.49, "rev-vdW-DF2": 1.26, "RPBE": 1.6, "ωB97M-V on a cluster": 1.52, "r²SCAN+rVV10 on a finer k-mesh": 1.36}, "agreement": "The slab's 3 methods with dispersion span 0.23 eV, or 17% of r²SCAN+rVV10's value.", "zero_point_term_to_add_eV": {"r²SCAN+rVV10": -0.1}}, {"quantity": "saddle's energy from the gas", "definition": "The energy of the saddle less that of the reactants apart. It's negative where the saddle lies below the gas's level.", "eV": {"r²SCAN+rVV10": 0.84, "CCSD(T) on a cluster": 1.17, "HSE06-D3(BJ)": 0.99, "rev-vdW-DF2": 0.79, "RPBE": 1.38, "ωB97M-V on a cluster": 1.03, "r²SCAN+rVV10 on a finer k-mesh": 0.84}, "agreement": "The slab's 3 methods with dispersion agree on the sign, and span 0.20 eV, or 24% of r²SCAN+rVV10's value. RPBE, without dispersion, has the same sign as r²SCAN+rVV10.", "zero_point_term_to_add_eV": {"r²SCAN+rVV10": 0.0}}, {"quantity": "reverse barrier", "definition": "The energy of the saddle less that of the path's end.", "eV": {"r²SCAN+rVV10": 1.1, "CCSD(T) on a cluster": 1.22, "HSE06-D3(BJ)": 1.11, "rev-vdW-DF2": 1.0, "RPBE": 1.12, "ωB97M-V on a cluster": 1.16, "r²SCAN+rVV10 on a finer k-mesh": 1.1}, "agreement": "The slab's 3 methods with dispersion span 0.11 eV, or 10% of r²SCAN+rVV10's value.", "zero_point_term_to_add_eV": {"r²SCAN+rVV10": -0.1}}, {"quantity": "adsorption energy", "definition": "The energy of the adsorbed complex less that of the reactants apart. It's negative where the gas binds, before it reacts. Only places near the reacting sites were searched.", "eV": {"r²SCAN+rVV10": -0.52, "CCSD(T) on a cluster": -0.49, "HSE06-D3(BJ)": -0.5, "rev-vdW-DF2": -0.47, "RPBE": -0.22, "ωB97M-V on a cluster": -0.49, "r²SCAN+rVV10 on a finer k-mesh": -0.52}, "agreement": "The slab's 3 methods with dispersion agree on the sign, and span 0.05 eV, or 10% of r²SCAN+rVV10's value. RPBE, without dispersion, has the same sign as r²SCAN+rVV10.", "zero_point_term_to_add_eV": {"r²SCAN+rVV10": 0.1}}, {"quantity": "reaction energy", "definition": "The energy of the path's end less that of the reactants apart. It's negative where the step releases energy. The product is the minimum in which this path ends, and may not be the lowest.", "eV": {"r²SCAN+rVV10": -0.25, "CCSD(T) on a cluster": -0.06, "HSE06-D3(BJ)": -0.12, "rev-vdW-DF2": -0.21, "RPBE": 0.26, "ωB97M-V on a cluster": -0.13, "r²SCAN+rVV10 on a finer k-mesh": -0.25}, "agreement": "The slab's 3 methods with dispersion agree on the sign, and span 0.13 eV, or 52% of r²SCAN+rVV10's value. RPBE, without dispersion, has the opposite sign to r²SCAN+rVV10.", "zero_point_term_to_add_eV": {"r²SCAN+rVV10": 0.1}}], "rate_constants": {"about": "log₁₀ of rates in s⁻¹ over one saddle at one site, by harmonic transition-state theory. Each takes its method's energies, and r²SCAN+rVV10's quantum vibrations of the atoms that the zero-point terms cover, with those under 50 cm⁻¹ raised to that. The spread is that of the methods with dispersion. It isn't the whole error, since tunnelling, other paths, anharmonic motion and the other atoms' entropy are left out. None is given where a barrier is too low for the theory, or from a molecule that the method binds by under 3kT. They haven't been checked against measurements, and aren't rates of growth or etching.", "tables": [{"of": "From the gas over the saddle. It's for a free site and an ideal gas at 1 Torr, and holds while adsorbed molecules mostly desorb again. None is given where they would mostly fill the site.", "rates": [{"celsius": 25, "log10_per_second": {"r²SCAN+rVV10": -12.1, "CCSD(T) on a cluster": -17.5, "HSE06-D3(BJ)": -14.6, "rev-vdW-DF2": -11.2, "RPBE": -21.2, "ωB97M-V on a cluster": -15.2}, "spread_in_decades": 6.3}, {"celsius": 250, "log10_per_second": {"r²SCAN+rVV10": -6.3, "CCSD(T) on a cluster": -9.4, "HSE06-D3(BJ)": -7.7, "rev-vdW-DF2": -5.8, "RPBE": -11.5, "ωB97M-V on a cluster": -8.1}, "spread_in_decades": 3.6}, {"celsius": 600, "log10_per_second": {"r²SCAN+rVV10": -3.1, "CCSD(T) on a cluster": -5.0, "HSE06-D3(BJ)": -4.0, "rev-vdW-DF2": -2.8, "RPBE": -6.2, "ωB97M-V on a cluster": -4.2}, "spread_in_decades": 2.2}]}, {"of": "From the adsorbed complex over the saddle. The molecule can desorb instead, so this doesn't rank gases by how readily they react.", "rates": [{"celsius": 25, "log10_per_second": {"r²SCAN+rVV10": -9.4, "CCSD(T) on a cluster": -14.3, "HSE06-D3(BJ)": -11.6, "rev-vdW-DF2": -7.6, "RPBE": -13.4, "ωB97M-V on a cluster": -12.1}, "spread_in_decades": 6.7}, {"celsius": 250, "log10_per_second": {"r²SCAN+rVV10": -0.4, "CCSD(T) on a cluster": -3.2, "HSE06-D3(BJ)": -1.6, "rev-vdW-DF2": 0.6, "RPBE": null, "ωB97M-V on a cluster": -2.0}, "spread_in_decades": 3.8}, {"celsius": 600, "log10_per_second": {"r²SCAN+rVV10": 4.3, "CCSD(T) on a cluster": 2.7, "HSE06-D3(BJ)": 3.6, "rev-vdW-DF2": 4.9, "RPBE": null, "ωB97M-V on a cluster": 3.4}, "spread_in_decades": 2.2}]}, {"of": "Backwards from the path's end over the saddle.", "rates": [{"celsius": 25, "log10_per_second": {"r²SCAN+rVV10": -4.4, "CCSD(T) on a cluster": -6.6, "HSE06-D3(BJ)": -4.6, "rev-vdW-DF2": -2.7, "RPBE": -4.8, "ωB97M-V on a cluster": -5.4}, "spread_in_decades": 3.9}, {"celsius": 250, "log10_per_second": {"r²SCAN+rVV10": 2.8, "CCSD(T) on a cluster": 1.6, "HSE06-D3(BJ)": 2.7, "rev-vdW-DF2": 3.8, "RPBE": 2.6, "ωB97M-V on a cluster": 2.2}, "spread_in_decades": 2.2}, {"celsius": 600, "log10_per_second": {"r²SCAN+rVV10": 6.6, "CCSD(T) on a cluster": 5.9, "HSE06-D3(BJ)": 6.6, "rev-vdW-DF2": 7.2, "RPBE": 6.5, "ωB97M-V on a cluster": 6.3}, "spread_in_decades": 1.3}]}]}, "notes": ["A separate search over sites and conformers found no product of this equation alone that lies more than 0.05 eV below this path's."], "states": {"about": "All of these are r²SCAN+rVV10's, unless a key names another method. An atom's number is its place in the cell, and a bonded neighbour is any atom within about 1.3 times the sum of the covalent radii, which at a saddle can be a mere contact. Energies count from the surface before the step, with any arriving gas far away. An imaginary wavenumber is from DFT's curvature along a direction that the optimiser's model gave, so its size is roughly a lower limit. Stiff vibrations are the harmonic ones above 1300 cm⁻¹, of the atoms around the reacting bonds alone. A slab's gap and edges are those of the whole thin slab at its k-points, surface states and underside included, so they aren't the material's own. Where a molecule has no bound empty level, its LUMO is a state of its box. The dipole is the whole cell's, and is positive where its positive end is on top. Bader's charges are from VASP's smooth valence density, in basins that critic2 found, and in tests lay up to 0.23 e from those of our DFT code (about 6% of Si's, and 10% of H's). ", "in_order": [{"state": "the surface before the step", "is": "a minimum", "lengths_Å": {"Si81–O57": 1.61}, "bonded_neighbours_Å": {"O57": "Si81 1.61, Si53 1.62", "Si81": "F118 1.59, O78 1.61, O85 1.61, O57 1.61"}, "bader_charges_e": {"O57": -1.63, "Si81": 3.26}, "gap_eV": {"r²SCAN+rVV10": 5.26, "HSE06-D3(BJ)": 5.92}, "band_edges_from_the_vacuum_eV": {"r²SCAN+rVV10": {"highest_filled": -5.86, "lowest_empty": -0.6}, "HSE06-D3(BJ)": {"highest_filled": -6.62, "lowest_empty": -0.7}}, "dipole_e_Å": 1.04, "angles_deg": {"Si81–O57–Si53": 141}}, {"state": "the arriving gas", "is": "a molecule of H₂O", "lengths_Å": {"O119–H120": 0.96}, "stiff_vibrations_per_cm": [1629, 3778, 3882], "bonded_neighbours_Å": {"O119": "H120 0.96, H121 0.96", "H120": "O119 0.96"}, "bader_charges_e": {"O119": -1.25, "H120": 0.62}, "homo_lumo_gap_eV": {"r²SCAN+rVV10": 7.19, "HSE06-D3(BJ)": 7.95}}, {"state": "the adsorbed complex", "is": "a minimum off the path, the lowest that was found with the gas whole, which may lie at another site", "energy_eV": -0.52, "lengths_Å": {"O119–H120": 0.98, "H120–N98": 1.96, "O119–H101": 1.97}, "stiff_vibrations_per_cm": [1675, 3448, 3814], "bonded_neighbours_Å": {"N98": "H106 1.01, H102 1.02, Si74 1.71", "H101": "N97 1.03", "O119": "H121 0.96, H120 0.98", "H120": "O119 0.98"}, "bader_charges_e": {"N98": -1.67, "H101": 0.5, "O119": -1.31, "H120": 0.65, "sum over the atoms from the gas": -0.02}, "gap_eV": {"r²SCAN+rVV10": 5.48, "HSE06-D3(BJ)": 6.19}, "dipole_e_Å": 0.8}, {"state": "the path's start", "is": "a minimum", "energy_eV": -0.43, "lengths_Å": {"Si81–O119": 4.52, "O57–H120": 5.03, "O119–H120": 0.96, "Si81–O57": 1.61}}, {"state": "the saddle", "is": "a saddle", "energy_eV": 0.84, "lengths_Å": {"Si81–O119": 1.77, "O57–H120": 1.28, "O119–H120": 1.15, "Si81–O57": 2.02}, "angles_deg": {"H120–O119–Si81": 83, "O57–Si81–O119": 72, "O119–H120–O57": 134, "Si81–O57–H120": 70}, "imaginary_wavenumber_per_cm": 778, "stiff_vibrations_per_cm": [1419, 1947, 2674], "bonded_neighbours_Å": {"O57": "Si53 1.62, Si81 2.02", "Si81": "O78 1.62, O85 1.62, O119 1.77, O57 2.02, F118 1.62", "O119": "H121 1.03, H120 1.15, Si81 1.77", "H120": "O119 1.15"}, "bader_charges_e": {"O57": -1.54, "Si81": 3.26, "O119": -1.44, "H120": 0.65, "sum over the atoms from the gas": -0.12}, "gap_eV": {"r²SCAN+rVV10": 5.48, "HSE06-D3(BJ)": 6.12}, "dipole_e_Å": 1.03}, {"state": "the path's end", "is": "a minimum", "energy_eV": -0.25, "lengths_Å": {"Si81–O119": 1.63, "O57–H120": 0.97, "O119–H120": 1.8, "Si81–O57": 3.03}, "stiff_vibrations_per_cm": [3148, 3526], "bonded_neighbours_Å": {"O57": "H120 0.97, Si53 1.61", "Si81": "F118 1.59, O78 1.60, O85 1.60, O119 1.63", "O119": "H121 1.00, Si81 1.63", "H120": "O57 0.97"}, "bader_charges_e": {"O57": -1.5, "Si81": 3.25, "O119": -1.5, "H120": 0.68, "sum over the atoms from the gas": -0.14}, "gap_eV": {"r²SCAN+rVV10": 5.48, "HSE06-D3(BJ)": 6.1}, "dipole_e_Å": 1.09}]}, "structures": {"about": "Positions in Å of the reacting groups and the atoms that hold them, with the vacuum along +z. The minima and saddles are r²SCAN+rVV10's. The slab is periodic in its plane, so two bonded atoms may be printed a cell apart.", "the path's start": "Si53 6.35 9.93 11.32; O57 5.33 11.13 11.70; O78 3.81 13.16 12.40; Si81 5.14 12.32 12.77; O85 6.43 13.29 12.85; F118 4.94 11.71 14.21; O119 3.02 9.30 15.36; H120 2.47 8.61 14.98; H121 2.70 10.11 14.91", "the saddle": "Si53 6.33 9.97 11.33; O57 5.26 11.10 11.79; O78 3.81 13.28 12.36; Si81 5.00 12.56 13.17; O85 6.50 13.10 12.85; F118 4.86 13.27 14.62; O119 4.31 11.06 13.81; H120 4.55 10.67 12.76; H121 3.31 11.15 14.00", "the path's end": "Si53 6.33 9.86 11.28; O57 5.15 10.92 11.58; O78 3.69 13.56 12.36; Si81 4.80 13.26 13.46; O85 6.30 13.38 12.91; F118 4.64 14.35 14.61; O119 4.52 11.78 14.09; H120 4.89 11.00 12.51; H121 3.55 11.58 14.15"}, "notes_on_the_results": {"doubts": ["Its top sheet keeps the crystal's tilts. In r²SCAN+rVV10 another pattern of tilts is lower, by 9 meV for each NH₂."]}, "run_times": ["search for the lowest product with the learned potential PET-MAD and D3(BJ) (121 atoms): 617 s on 16 vCPUs (AMD EPYC).", "search for the step's paths with the learned potential PET-MAD and D3(BJ) (121 atoms): 3,077 s on 16 vCPUs (AMD EPYC).", "starts for a second search with the learned potential PET-MAD and D3(BJ) (121 atoms): 480 s on 8 vCPUs (AMD EPYC).", "searches for saddles and their ends with a learned potential, and not DFT (121 atoms): 47 s on one shared H100.", "single points on a second search's paths with the learned potential PET-MAD and D3(BJ) (121 atoms): 70 s on 4 vCPUs (Intel Xeon).", "first guesses at the step's saddles with the learned potential PET-MAD and D3(BJ) (121 atoms): 376 s on 16 vCPUs (AMD EPYC).", "relaxations with a learned potential, and not DFT (121 atoms): 20 s on one shared H100.", "checks of the proposed structures with the learned potential PET-MAD and D3(BJ) (121 atoms): 23 s on 8 vCPUs (AMD EPYC).", "search for adsorbed complexes with the learned potential PET-MAD and D3(BJ), 2 runs (121 atoms): 576 to 1,073 s each on 16 vCPUs (AMD EPYC, Intel Xeon).", "single points of a molecule or a capped cluster in HSE06-D3(BJ), ωB97M-V, r²SCAN+rVV10, in a triple-zeta basis, in PySCF, 5 runs (3 to 14 atoms): 12 to 140 s each on 8 vCPUs (AMD EPYC).", "CCSD(T) of a molecule or a capped cluster in a triple-zeta basis, with MP2 in a quadruple-zeta one, in PySCF, 2 runs (3 to 11 atoms): 6 to 144 s each on 8 vCPUs (AMD EPYC).", "CCSD(T) of a molecule or a capped cluster in a triple-zeta basis, with MP2 in a quadruple-zeta one, in PySCF, 3 runs (14 atoms): 177 to 212 s each on 16 vCPUs (Intel Xeon)."]}